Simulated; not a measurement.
{"formula": "Sr6RhAu3", "space_group": "P2_1/c", "property": "Bader charges", "method": {"name": "r²SCAN, with Bader's analysis of the density", "program": "our DFT code", "known_error": "In our tests on over 100 crystals, our DFT code's and VASP's mean charges of an element differed by 0.01 e in the median, and by about 0.3 e at most, in perchlorates, where our DFT code's match a calculation with all the electrons."}, "notes": ["A Bader charge is not an oxidation state: in a salt it's usually smaller, and in an alloy it also counts how the atoms share the space.", "Our own script averages the atoms' charges, and gives any maximum of the density on a bond between two like atoms of a non-metal or metalloid to those atoms.", "Electrons between the atoms, as in an electride, count as an atom's unless the density has a maximum there.", "The values leave out spin–orbit coupling."], "values": {"mean_charges_e": {"Sr": 1.25, "Rh": -2.28, "Au": -1.73}, "mean_basin_volumes_Å3": {"Sr": 24.2, "Rh": 48.2, "Au": 50.0}}, "structure": {"cell": {"a": 7.548, "b": 8.236, "c": 13.141, "beta": 122.78}, "sites": [["Sr", "4e", 0.0876, 0.0531, 0.2434], ["Sr", "4e", 0.2372, 0.6904, 0.0745], ["Sr", "4e", 0.382, 0.1713, 0.0645], ["Rh", "2a", 0, 0, 0], ["Au", "2d", 0.5, 0, 0.5], ["Au", "4e", 0.3072, 0.1091, 0.7588]], "relaxed_in": "r²SCAN", "starting_structure": "a calculated one from the Alexandria database"}, "ground_state": {"method": "r²SCAN", "program": "our DFT code", "energy_above_hull_meV_per_atom": 38, "magnetic_order": "none"}, "run_times": {"this_property": ["Our DFT code, r²SCAN single point with Bader charges (20 atoms, 140 k-points): 50 s on 16 vCPUs (Intel Xeon)."]}}